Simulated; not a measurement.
{"formula": "FePt2", "space_group": "Immm", "property": "relaxed structure and formation energy", "method": {"name": "r²SCAN", "program": "our DFT code", "known_error": "On magnetic metals in our tests, it missed measured formation enthalpies by 0.08 eV per atom and volumes by 2% on average. Its competing phases and elements may have used any of our builds. Put on one zero, their energies agreed within 0.13 meV per atom in nine of ten, but about one magnetic run in fifty ended in another state."}, "notes": ["A learned potential took the relaxation's first steps, and DFT finished it. No distortion of lower symmetry was looked for, except any that an order of spins or orbitals brings, so the crystal may be unstable against one.", "The values with spin–orbit coupling rest on a further run, with no atom moved and the spins started along c. All the others leave it out. In our tests on six compounds, our DFT code and VASP differed by 0.01 eV per atom on average in the coupling's effect on the formation energy.", "The hull is built from a list of measured and predicted phases of these elements, in the same method. Most of those were relaxed by a learned potential and then loosely by DFT, which in a few left the potential's cell as it was.", "In our tests the cohesive energies of 22 transition metals missed by 0.4 eV per atom on average, and a compound carries its elements' errors in proportion.", "The states at the Fermi level are averaged over about 0.1 eV.", "The formation energy is relative to ferromagnetic bcc Fe and fcc Pt.", "r²SCAN puts the magnetic metals Cr, Fe and Co too low in energy beside many of their compounds, so one that has been made can seem unstable, most of all where that element is among its competing phases. In our tests, the formation energies of CoSb, Co₂P, Zr₂Co, HfCo₂, FeGe, FeSi and Cr₃Si lay about 0.1 to 0.2 eV per atom above measured ones, but those of Pt's alloys with Cr or Fe (CrPt₃, FePt, FePt₃ and Fe₃Pt) lay about as far below.", "r²SCAN can give a metal moments that are too large, or that the real one lacks, and can choose the wrong order."], "values": {"formation_energy_eV_per_atom": -0.279, "energy_above_hull_meV_per_atom": 33, "cohesive_energy_eV_per_atom": 5.62, "band_gap_eV": 0.0, "states_at_fermi_level_per_eV_per_atom": 0.57, "unenhanced_sommerfeld_coefficient_mJ_per_K2_per_mol_of_atoms": 1.34, "density_g_per_cm3": 17.05, "volume_Å3_per_atom": 14.48, "magnetic_order": "ferromagnetic", "kind_of_order_is_decided_in_this_method": true, "net_moment_μB_per_formula_unit": 3.89, "formation_energy_with_spin_orbit_eV_per_atom": -0.262, "band_gap_with_spin_orbit_eV": 0.0, "states_at_fermi_level_with_spin_orbit_per_eV_per_atom": 0.61, "dimensions_of_bonding": 3, "is_polar": false, "nearest_neighbours_Å": {"Fe–Pt": 2.68}, "neighbours": {"Fe": "10 Pt (8 at 2.68 and 2 at 2.91 Å) and 2 Fe at 2.74 Å [cuboctahedron]", "Pt": "5 Fe (4 at 2.68 and 1 at 2.91 Å) and 7 Pt (1 at 2.72, 2 at 2.74 and 4 at 2.78 Å) [cuboctahedron]"}, "lowest_mixture_of_other_formulas": [{"formula": "FePt3", "space_group": "Pm-3m", "share_of_atoms": 0.667, "formation_energy_eV_per_atom": -0.297, "structure_is_from": "the Materials Project"}, {"formula": "FePt", "space_group": "P4/mmm", "share_of_atoms": 0.333, "formation_energy_eV_per_atom": -0.341, "structure_is_from": "the Materials Project"}], "energy_above_that_mixture_meV_per_atom": 33}, "structure": {"cell": {"a": 2.744, "b": 3.707, "c": 8.541}, "sites": [["Fe", "2a", 0, 0, 0], ["Pt", "4i", 0, 0, 0.3405]], "relaxed_in": "r²SCAN", "before_relaxation": {"source": "a calculated one from the Alexandria database", "space_group": "Immm", "cell": {"a": 2.741, "b": 3.802, "c": 8.452}, "sites": [["Fe", "2a", 0, 0, 0], ["Pt", "4i", 0, 0, 0.3393]]}}, "notes_on_the_results": {"notes": ["Another structure of this formula, one from Alexandria in space group I4/mmm, lies 29 meV per atom below the crystal. That structure has a formation energy of −0.308 eV per atom and 14.4 Å³ per atom, and is listed with 3 atoms in its primitive cell. On its own mesh of k-points, that structure's gap is zero in r²SCAN."]}, "run_times": {"relaxation_and_ground_state": ["The learned potential PET-OMat, first guess at the structure, which DFT may not use (3 atoms): 10 s on 4 vCPUs (AMD EPYC).", "Our DFT code, r²SCAN single point, 10 runs: from 5 s (3 atoms, 192 k-points, spin-polarised) to 26 s (6 atoms, 990 k-points, spin-polarised) on 4 vCPUs (AMD EPYC), summing to 2.1 min.", "Our DFT code, r²SCAN single point, 4 runs (12 atoms, 288 k-points, spin-polarised, light settings): 8 to 16 s each on 16 vCPUs (AMD EPYC), summing to 46 s.", "Our DFT code, r²SCAN relaxation (3 atoms, 960 k-points, spin-polarised, 6 steps): 19 s on 4 vCPUs (AMD EPYC).", "Our DFT code, r²SCAN relaxation, 5 runs (spin-polarised): from 10 s (6 atoms, 420 k-points, 5 steps) to 26 s (3 atoms, 4,608 k-points, 5 steps) on 16 vCPUs (AMD EPYC), summing to 80 s.", "Our DFT code, r²SCAN single point with band energies (3 atoms, 4,608 k-points, bands at 711 k-points, spin-polarised): 14 s on 16 vCPUs (AMD EPYC).", "Our DFT code, r²SCAN single point with density of states (3 atoms, 3,087 k-points, spin-polarised): 12 s on 16 vCPUs (AMD EPYC).", "Our DFT code, r²SCAN+SOC single point with density of states (3 atoms, 3,087 k-points): 37 s on 16 vCPUs (AMD EPYC).", "Together these used 61 vCPU-minutes."]}}